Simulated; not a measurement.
{"formula": "Sr2Pt4Ga3Sb", "space_group": "P-4m2", "property": "Bader charges", "method": {"name": "r²SCAN, with Bader's analysis of the density", "program": "our DFT code", "known_error": "In our tests on over 100 crystals, our DFT code's and VASP's mean charges of an element differed by 0.01 e in the median, and by about 0.3 e at most, in perchlorates, where our DFT code's match a calculation with all the electrons."}, "notes": ["Sites are numbered by element in the order of the structure's list, and are given only where an element's atoms differ by 0.05 e or more.", "A Bader charge is not an oxidation state: in a salt it's usually smaller, and in an alloy it also counts how the atoms share the space.", "Our own script averages the atoms' charges, and gives any maximum of the density on a bond between two like atoms of a non-metal or metalloid to those atoms.", "Electrons between the atoms, as in an electride, count as an atom's unless the density has a maximum there.", "The values leave out spin–orbit coupling."], "structure": {"cell": {"a": 4.512, "c": 10.126}, "sites": [["Sr", "2g", 0, 0.5, 0.2406], ["Pt", "1a", 0, 0, 0], ["Pt", "1b", 0.5, 0.5, 0], ["Pt", "2g", 0, 0.5, 0.6341], ["Ga", "1c", 0.5, 0.5, 0.5], ["Ga", "2g", 0, 0.5, 0.8823], ["Sb", "1d", 0, 0, 0.5]], "relaxed_in": "r²SCAN", "starting_structure": "a calculated one from the Alexandria database"}, "values": {"mean_charges_e": {"Sr": 1.45, "Pt": -1.19, "Ga": 0.51, "Sb": 0.33}, "charges_of_unlike_sites_e": {"Pt1": -1.01, "Pt2": -1.02, "Pt3": -1.37}, "mean_basin_volumes_Å3": {"Sr": 18.0, "Pt": 25.9, "Ga": 15.0, "Sb": 21.8}}, "ground_state": {"method": "r²SCAN", "program": "our DFT code", "energy_above_hull_meV_per_atom": 34, "magnetic_order": "none"}, "run_times": {"this_property": ["Our DFT code, r²SCAN single point with Bader charges (10 atoms, 432 k-points): 39 s on 4 vCPUs (AMD EPYC)."]}}